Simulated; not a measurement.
{"formula": "Ca2Cu2Ag", "space_group": "C2/c", "property": "electric field gradients and quadrupole couplings", "method": {"name": "r²SCAN", "program": "dft", "known_error": "In our tests on 74 crystals, 83 quadrupole couplings of various elements lay typically 10% from the measured ones, and within 25% four times in five, though small ones can be far off."}, "notes": ["The gradients are for atoms at rest. Vzz is the tensor's principal value of largest size. A coupling is the size of eQVzz/h, for the isotope's tabulated quadrupole moment Q (Stone, IAEA, INDC(NDS)-0833, 2021)."], "caution": "Some of these results are doubtful; see the notes after them.", "values": {"sites": {"Ca": {"Vzz_1e21_V_per_m2": 1.53, "asymmetry": 0.52, "isotope": "43Ca", "quadrupole_coupling_size_MHz": 1.51, "highest_NQR_line_MHz": 0.314}, "Cu": {"Vzz_1e21_V_per_m2": 5.09, "asymmetry": 0.53, "Vzz_axis": "at 90° to its shortest bond (to Cu)", "isotope": "63Cu", "quadrupole_coupling_size_MHz": 27.1, "highest_NQR_line_MHz": 14.2}, "Ag": {"Vzz_1e21_V_per_m2": -4.42, "asymmetry": 0.61}}}, "structure": {"cell": {"a": 9.823, "b": 5.622, "c": 7.914, "beta": 104.15}, "sites": [["Ca", "8f", 0.1472, 0.1445, 0.1462], ["Cu", "8f", 0.1421, 0.3561, 0.5029], ["Ag", "4e", 0, 0.6437, 0.25]], "relaxed_in": "r²SCAN", "starting_structure": "a calculated one from the Alexandria database"}, "ground_state": {"method": "r²SCAN", "program": "dft", "energy_above_hull_meV_per_atom": 42, "magnetic_order": "none"}, "notes_on_the_results": {"notes": ["By Löwdin's projections, Cu's d orbitals hold 9.79 electrons, and dxy + dx²−y² − (dxz + dyz)/2 − dz² is 0.00, with z along the axis of Vzz. These counts move charge from anions to cations, so they compare only between sites with like neighbours, and to about 0.03 electron. A positive imbalance makes Vzz more positive, but uneven p orbitals, which aren't counted, often outweigh it.", "At Ca and Ag, a coarser mesh of k-points may change the gradient by up to a quarter, or by 0.04 × 10²¹ V/m² where it is small."]}, "run_times": {"this_property": ["r²SCAN single point with electric field gradients, 2 runs (10 atoms): 30 s (1,008 k-points) and 50 s (1,920 k-points) on 16 vCPUs (AMD EPYC).", "r²SCAN single point (10 atoms, 405 k-points): 19 s on 16 vCPUs (AMD EPYC).", "Together these used 26 vCPU-minutes."]}}